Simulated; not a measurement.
{"formula": "Ba2ZrTiO6", "space_group": "Fm-3m", "property": "vacancy", "of": {"defect": "Zr vacancy", "charge": 0}, "method": {"name": "r²SCAN supercell, relaxed in a fixed cell", "program": "dft", "known_error": "In 25 pure metals the vacancy's energy was 0.3 eV from the measured one on average and up to 1.1 eV off, and five vacancies other than O's in compounds with a gap were 0.2 to 1.1 eV too low; no alloy or metallic compound was checked, and of magnetic compounds only two oxides, whose O vacancies were 0.3 and 0.9 eV too high."}, "notes": ["Those differ slightly, which adds to the error of any difference between the runs, and can by itself fail a check.", "It is in a supercell of 60 atoms that repeats every 10.0 Å.", "In the compound the chemical potential of Zr is at most its element's, and wherever it is lower, the vacancy costs less by as much.", "Only the neutral defect was calculated, though in a crystal with a gap a charged one may cost less.", "The remaining notes are on the crystal's structure and ground state.", "The gap in r²SCAN is typically 20 to 30% too narrow, by our tests."], "caution": "Some of these results are doubtful; see the notes after them.", "values": {"formation_energy_with_its_atom_put_in_its_element_eV": 14.18, "the_same_with_no_atom_moved_eV": 18.04, "element_as": "ω-Zr (space group P6/mmm, lower in r²SCAN than its usual form)", "change_of_net_moment_muB": 2.0}, "structure": {"cell": {"a": 8.191}, "sites": [["Ba", "8c", 0.25, 0.25, 0.25], ["Zr", "4a", 0, 0, 0], ["Ti", "4b", 0.5, 0.5, 0.5], ["O", "24e", 0.2573, 0, 0]], "relaxed_in": "r²SCAN", "starting_structure": "a calculated one from the Open Quantum Materials Database"}, "ground_state": {"method": "r²SCAN", "program": "dft", "energy_above_hull_meV_per_atom": 1, "magnetic_order": "none"}, "notes_on_the_results": {"notes": ["Relaxing moves the nearest atoms: 6 O by between 1.11 Å inwards and 0.20 Å outwards. The distances that shorten by 0.4 Å or more, to under 3.6 Å, are 1 O–O from 2.98 to 1.23 Å, 2 O–O from 2.98 to 2.50 Å and 1 O–O from 4.22 to 3.15 Å.", "The crystal's gap in r²SCAN is 2.81 eV, and the vacancy leaves 2.0 empty states in it, about 0.7 eV above the valence band.", "Many real oxides, nitrides and halides trap a hole on one or two anions beside a cation's vacancy, and a functional without exact exchange tends to spread it. So such a vacancy's empty levels may lie much deeper in the gap, and nothing here shows that it is a shallow acceptor.", "One Ba lies 6.8 Å away, about as far as the supercell reaches, yet its bond to one O, which is 4.6 Å from the defect, goes from 2.90 to 3.09 Å. So the distortion may be that of the defect and its copies together, and a lone one's may differ. A learned potential (PET-OMat) gave DFT its first guess. It also pushed the atoms around this vacancy to look for other minima, and the lowest that it reached in that way led DFT to the form that counts. Such a search can miss a still lower one. Three further starting structures for DFT had a new bond or two between the vacancy's anions. Those gave no clearly lower form. Also relaxed: the same site from the undistorted crystal, 1.67 eV higher (its largest move is Ba's 0.20 Å); the same site from a starting structure with bonded anions, 2.00 eV higher (its largest move is O's 1.42 Å, its shortest new contact is O–O at 1.47 Å and its highest filled level lies about 1.0 eV above the valence band)."]}, "run_times": {"this_property": ["The learned potential PET-OMat, relaxations of a supercell with a vacancy (59 atoms, 1 defect position): 35 s on 16 vCPUs (Intel Xeon).", "r²SCAN relaxation in a fixed cell, 9 runs (8 k-points): from 19 s (59 atoms, 8 steps) to 1.9 min (59 atoms, spin-polarised, 14 steps) on 16 vCPUs (AMD EPYC), summing to 7.5 min.", "r²SCAN single point, 12 runs (59 atoms, spin-polarised): from 19 s to 88 s (both of those: 8 k-points) on 16 vCPUs (AMD EPYC), summing to 7.2 min.", "r²SCAN single point, 2 runs (10 atoms): 6 s (48 k-points) and 9 s (162 k-points) on 4 vCPUs (AMD EPYC).", "r²SCAN single point, 2 runs (59 atoms, 8 k-points, spin-polarised): 74 to 79 s each on 16 vCPUs (AMD EPYC).", "Together these used 4.8 vCPU-hours.", "Its runs, timed or not, include those on the perfect crystal, but not any shared ones behind its element's energy."]}}